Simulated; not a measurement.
{"formula": "Y6CoPt2", "space_group": "P2_1/c", "property": "plasma frequency and Fermi velocity", "method": {"name": "r²SCAN", "program": "The DFT code and BoltzTraP2 26.3.1", "known_error": "In our tests on 28 metals, its plasma frequencies missed the measured ones by 13% in the median and were mostly too high, most of all in the magnets Fe and FeSn, at 1.7 and 2.6 times the measured."}, "notes": ["BoltzTraP2 interpolated the bands from 923 irreducible k-points. The sums over the Fermi surface are at 300 K, without spin–orbit coupling. The plasma frequency is Drude's, unscreened. All electrons are taken to have one mean free path λ, which isn't calculated. Correlations that make electrons heavier are left out.", "The remaining notes are on the crystal's structure and ground state.", "r²SCAN puts the magnetic metals Cr, Fe and Co too low in energy beside many of their compounds, so one that has been made can seem unstable, most of all where that element is among its competing phases."], "structure": {"cell": {"a": 6.578, "b": 7.27, "c": 11.666, "beta": 123.08}, "sites": [["Y", "4e", 0.1106, 0.1818, 0.4357], ["Y", "4e", 0.2608, 0.6733, 0.4301], ["Y", "4e", 0.3941, 0.0379, 0.2502], ["Co", "2a", 0, 0, 0], ["Pt", "4e", 0.1939, 0.1147, 0.7417]], "relaxed_in": "r²SCAN", "starting_structure": "a calculated one from the Alexandria database"}, "values": {"plasma_frequency_eV": 1.86, "rms_fermi_velocity_1e5_m_per_s": 2.08, "resistivity_times_mean_free_path_1e-16_ohm_m2": 32.0, "lowest_plasma_frequency_eV": 1.8, "highest_plasma_frequency_eV": 1.92, "resistivity_times_mean_free_path_along_best_axis_1e-16_ohm_m2": 29.5, "resistivity_times_mean_free_path_along_worst_axis_1e-16_ohm_m2": 34.1}, "ground_state": {"method": "r²SCAN", "program": "dft", "energy_above_hull_meV_per_atom": 63, "magnetic_order": "none"}, "notes_on_the_results": {"notes": ["The plasma frequency is 1.92 eV at 19° from c, 1.86 along b and 1.80 at 19° from the normal to the bc plane, with a root mean square of 1.86. On their own k-mesh, these sums have 0.79 states per eV and atom at the Fermi level.", "The resistivity times λ is 29.5 × 10⁻¹⁶ Ω m² at 19° from c, 32.7 along b and 34.1 at 19° from the normal to the bc plane, with a harmonic mean of 32.0."]}, "run_times": {"this_property": ["r²SCAN single point with band energies, 8 runs (18 atoms, 96 k-points): from 23 s (bands at 55 k-points) to 2.3 min (bands at 461 k-points) on 16 vCPUs, summing to 8.9 min.", "BoltzTraP2, band interpolation and Boltzmann transport, 4 runs (18 atoms, 12 bands): from 3 s (55 irreducible k-points) to 5 s (923 irreducible k-points) on 4 vCPUs (AMD EPYC), summing to 15 s.", "Together these used 2.4 vCPU-hours."]}}